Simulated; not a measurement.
{"formula": "Ba2MgIn", "space_group": "Fm-3m", "property": "orbital make-up of the electronic states", "method": {"name": "r²SCAN, with Löwdin's projections of the states", "program": "our DFT code", "known_error": "In our tests on 61 crystals, our DFT code and VASP agreed within 0.05 eV on a centre and 1 point on a share nine times in ten, but another choice of orbitals often changes a share by 10 to 60% of itself, and typically moves a centre by 0.1 eV, or by 0.3 for an early metal's d and 0.7 for a metal's p."}, "notes": ["Our DFT code projects the states on free atoms' orbitals, made orthogonal by Löwdin's method, and our own script averages over energy, so counts and shares are approximate.", "A shell's centre is the mean energy of the middle 80% of its filled states, over all its element's atoms, and its marks are the means around their 10% and 90% points. Its count includes its share of the bonds, so a formally empty shell has one too.", "Energies are from the Fermi level, and states are counted down to −17 eV. A shell may have gaps between its marks, so its centre is a mean and needn't be a level. Weight in a distant band can pull a mark far out, and the centre too.", "Densities of states are of both spins, and are converged to about 5%, except beside narrow peaks and in dips. Those at the Fermi level are averaged over about 0.1 eV, so beside a steep edge they take in its tail.", "The rest of the states lies in shells that aren't named, such as most elements' outer s, or in no orbital, as between the atoms. Most metals' empty p shells aren't projected on, so their neighbours' counts and shares take in part of that weight.", "The empty d shell of Ba is projected on for the shares, and not for the counts.", "The d shell of Ba is wide enough to take in part of the neighbours' states, so its weight at the Fermi level can be too high.", "These states are calculated without spin–orbit coupling, which would split Ba 5p and In 5p."], "caution": "The crystal's structure or ground state is in some doubt; see the notes after the results.", "structure": {"cell": {"a": 8.598}, "sites": [["Ba", "8c", 0.25, 0.25, 0.25], ["Mg", "4a", 0, 0, 0], ["In", "4b", 0.5, 0.5, 0.5]], "relaxed_in": "r²SCAN", "starting_structure": "a calculated one from the Materials Project"}, "values": {"filled_shells": {"Ba 5p": {"electrons_per_atom": 6.0, "centre_eV": -14.06, "lower_mark_eV": -14.3, "upper_mark_eV": -13.9}, "In 5s": {"electrons_per_atom": 1.7, "centre_eV": -4.9, "lower_mark_eV": -5.3, "upper_mark_eV": -3.8}, "In 5p": {"electrons_per_atom": 3.3, "centre_eV": -0.8, "lower_mark_eV": -3.4, "upper_mark_eV": -0.1}}, "states_at_the_fermi_level_per_eV_per_atom": 0.91, "mean_states_per_eV_per_atom_in_ranges_from_the_fermi_level": {"−1.5 to 0 eV": 0.8, "−0.3 to 0 eV": 0.91, "0 to 0.3 eV": 0.68, "0 to 1.5 eV": 0.63}, "shares_at_the_fermi_level_percent": {"In 5p": 49, "Ba 5d": 38, "In 5s": 1, "the rest": 12}, "states_at_the_fermi_level_per_eV_per_atom_of_its_element": {"Ba 5d": 0.69, "In 5s": 0.038, "In 5p": 1.8}}, "ground_state": {"method": "r²SCAN", "program": "our DFT code", "energy_above_hull_meV_per_atom": 70, "magnetic_order": "none"}, "notes_on_the_results": {"notes": ["Within 1.5 eV of the Fermi level the density of states, per eV and atom and averaged over about 0.1 eV, is highest (1.33) at −0.70 eV. It stays above half of that from −1.03 to +0.18 eV. Within 1.5 eV of the Fermi level it is lowest (0.18) at the lower end of that range.", "The remaining notes are on the crystal's structure and ground state.", "The crystal lies 70 meV per atom above another structure of this formula, one from Alexandria in space group Cmcm."]}, "run_times": {"this_property": ["Our DFT code, r²SCAN single point with density of states, 2 runs (4 atoms, 7×7×7 k-mesh, 13×13×13 k-mesh for the density of states): 14 s each on 4 vCPUs (AMD EPYC).", "Of these, the runs added for the analysis of the shells (methods run: r²SCAN) used 56 vCPU-seconds.", "Of these, the runs added for the analysis of the Fermi level (methods run: r²SCAN) used 56 vCPU-seconds.", "A calculation may also rest on runs that weren't added for it."]}}